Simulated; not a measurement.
{"formula": "PbInCrF6", "space_group": "P-31c", "property": "Bader charges", "method": {"name": "r²SCAN+U (U = 1 eV on Cr), with Bader's analysis of the density", "program": "our DFT code", "known_error": "In our tests on over 100 crystals, our DFT code's and VASP's mean charges of an element differed by 0.01 e in the median, and by about 0.3 e at most, in perchlorates, where our DFT code's match a calculation with all the electrons."}, "notes": ["A Bader charge is not an oxidation state: in a salt it's usually smaller, and in an alloy it also counts how the atoms share the space.", "Our own script averages the atoms' charges, and gives any maximum of the density on a bond between two like atoms of a non-metal or metalloid to those atoms.", "The values leave out spin–orbit coupling.", "The remaining notes are on the crystal's structure and ground state.", "In our tests on five chlorides and bromides, the gap in r²SCAN with a U was up to 1.5 eV too narrow. We have tested no fluoride, whose gap may be several eV too narrow.", "With spin–orbit coupling a gap in r²SCAN+U is usually too narrow, so it needn't be nearer the real one than the gap without.", "r²SCAN+U can choose the wrong magnetic order, or give one to a crystal that really has none."], "caution": "The crystal's structure or ground state is in some doubt; see the notes after the results.", "values": {"mean_charges_e": {"Pb": 1.64, "In": 0.98, "Cr": 2.05, "F": -0.78}, "mean_basin_volumes_Å3": {"Pb": 23.4, "In": 26.6, "Cr": 7.6, "F": 14.9}}, "structure": {"cell": {"a": 6.104, "c": 9.119}, "sites": [["Pb", "2b", 0, 0, 0], ["In", "2c", "1/3", "2/3", 0.25], ["Cr", "2d", "2/3", "1/3", 0.25], ["F", "12i", 0.0878, 0.3967, 0.6289]], "relaxed_in": "r²SCAN+U (U = 1 eV on Cr)", "starting_structure": "a calculated one from the Alexandria database"}, "ground_state": {"method": "r²SCAN+U", "program": "our DFT code", "energy_above_hull_meV_per_atom": 90, "magnetic_order": "ferromagnetic", "kind_of_order_is_decided_in_this_method": false}, "notes_on_the_results": {"notes": ["The remaining notes are on the crystal's structure and ground state.", "The magnetic order is undecided, since the lowest states are too close to rank with confidence.", "The gap depends on the order: in r²SCAN+U and on the same k-points, another state, with opposed spins and no net moment, has a gap that is 0.17 eV wider."]}, "run_times": {"this_property": ["Our DFT code, r²SCAN+U single point with Bader charges (18 atoms, 144 k-points, spin-polarised): 18 s on 16 vCPUs (AMD EPYC)."]}}